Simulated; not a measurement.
{"material": "amorphous AlBO₃ on GaN", "family": "amorphous insulators on GaN and silicon carbide", "design": {"channel": "GaN", "host": "Al", "guest": "B", "share": 0.5, "nitrogen": 0}, "what": "one periodic stack of amorphous AlBO₃ and GaN(0001), with two interfaces", "formula": "Al27Ga120B27H18N120O90", "method": "Quenched from the melt with the learned potential PET-MAD, and partly relaxed in r²SCAN with the channel's inner planes held. The barriers use this stack's line-up, HSE06 edges for the channel, and dielectric-dependent PBE0 edges for the vibrating glass. The channel is two mirrored halves, whose backs are capped with hydrogen and face each other across a gap.", "check_against_measurements": {"summary": "Barriers for holes were compared with 18 photoemission values from three groups, mostly of simple oxides on GaN. A change of insulator within one group's values was 0.63 eV off, against 1.03 eV for predicting no change, but among the metal oxides alone it was hardly better than predicting no change. Barriers for electrons failed the same check (1.6 eV off, no better than no change), and oxynitrides, the interface's own dipole and the other properties are unchecked.", "properties": {"barrier for holes": {"bar": "missed, with an error in a change of 0.63 eV, where 0.5 was allowed and predicting no change gives 1.03", "least_change_taken_as_resolved": "0.65 eV"}}, "failed": {"barrier for electrons": "an error in a change of 1.63 eV, against a bar of 0.50 and 1.60 for predicting no change"}}, "known_limit": "Against 12 measured cases on GaN and SiC, ten of this method's conduction edges were within about 0.8 eV, as often high as low. MgO's was about 3 eV too low, and that of an oxide of Al and Ti 1.5 eV too high. So a change in the barrier for electrons between insulators was no better than predicting none.", "caveats": ["By our own rule, a cell is partly crystallised if its cations' strongest Bragg peak is over half a perfect crystal's. Glassy ones have 0.15 to 0.4 of it, and some lie between.", "The hybrid's gaps of these glasses can miss those of real films by about 2 eV either way. Silica's is 9.9 eV against a measured 8.9 (Afanas'ev and Stesmans, 2000), and MgO's barriers on GaN are 2.3 eV for holes and 0.1 for electrons, against a measured 1.2 and 2.8 (Supardan and colleagues, 2019)."], "against_photoemission": "This very pair wasn't compared. In the check's Al₂O₃ on GaN, the insulator's conduction edge over the channel's valence edge is 0.13 eV above the median of 3 series of measurements (whose values span 0.8 eV), and the barrier for holes is within 0.1 eV of the median of 2 series of measurements (whose values span 0.8 eV). In the check's Al₀.₆₄Ti₀.₃₆O₁.₆₈ on GaN, the insulator's conduction edge over the channel's valence edge is 1.55 eV above one group's measured value, and the barrier for holes is 0.66 eV above one group's measured value. This design may miss by another amount.", "quench_ps": 13.8, "partly_crystallised": false, "strongest_bragg_peak_of_the_cations": 0.165, "barriers_ev": {"electrons": 3.628, "holes": 1.699}, "r2scan_gap_at_one_k_point_ev": 1.031, "largest_force_left_ev_angstrom": 0.07, "structure_from_learned_potential": {"lattice_angstrom": [[9.567, 5.524, 0.0], [-9.567, 5.524, 0.0], [0.0, 0.0, 47.705]], "sites_fractional": [["Ga", 0.0068, 0.506, 0.5898], ["Ga", 0.1586, 0.8389, 0.5873], ["Ga", 0.9941, 0.9996, 0.5865], ["Ga", 0.1635, 0.3303, 0.5873], ["Ga", 0.3297, 0.6677, 0.5903], ["Ga", 0.3316, 0.1757, 0.5887], ["Ga", 0.5004, 0.5077, 0.5908], ["Ga", 0.6672, 0.8394, 0.5863], ["Ga", 0.4984, 0.9989, 0.5893], ["Ga", 0.6662, 0.3418, 0.5883], ["Ga", 0.8344, 0.672, 0.588], ["Ga", 0.838, 0.1741, 0.5873], ["N", 0.1681, 0.6746, 0.5756], ["N", 0.3337, 0.006, 0.5769], ["N", 0.1615, 0.164, 0.5738], ["N", 0.3317, 0.5013, 0.576], ["N", 0.4952, 0.8312, 0.5748], ["N", 0.5005, 0.3416, 0.5747], ["N", 0.6667, 0.6707, 0.575], ["N", 0.832, 0.0057, 0.573], ["N", 0.6655, 0.1711, 0.5765], ["N", 0.8392, 0.5057, 0.5758], ["N", 0.9942, 0.8356, 0.5725], ["N", 0.003, 0.3407, 0.574], ["Ga", 0.167, 0.6672, 0.5344], ["Ga", 0.3336, 0.0012, 0.5346], ["Ga", 0.166, 0.1661, 0.5334], ["Ga", 0.334, 0.5006, 0.5346], ["Ga", 0.4986, 0.8324, 0.5339], ["Ga", 0.5, 0.335, 0.5341], ["Ga", 0.6665, 0.6665, 0.534], ["Ga", 0.8336, 0.0008, 0.533], ["Ga", 0.6665, 0.1673, 0.5345], ["Ga", 0.835, 0.5011, 0.5344], ["Ga", 0.9989, 0.8333, 0.5328], ["Ga", 0.0007, 0.3346, 0.5336], ["N", 0.0, 0.5, 0.5203], ["N", 0.1667, 0.8333, 0.5203], ["N", 0.0, 0.0, 0.5203], ["N", 0.1667, 0.3333, 0.5203], ["N", 0.3333, 0.6667, 0.5203], ["N", 0.3333, 0.1667, 0.5203], ["N", 0.5, 0.5, 0.5203], ["N", 0.6667, 0.8333, 0.5203], ["N", 0.5, 0.0, 0.5203], ["N", 0.6667, 0.3333, 0.5203], ["N", 0.8333, 0.6667, 0.5203], ["N", 0.8333, 0.1667, 0.5203], ["Ga", 0.0, 0.5, 0.4793], ["Ga", 0.1667, 0.8333, 0.4793], ["Ga", 0.0, 0.0, 0.4793], ["Ga", 0.1667, 0.3333, 0.4793], ["Ga", 0.3333, 0.6667, 0.4793], ["Ga", 0.3333, 0.1667, 0.4793], ["Ga", 0.5, 0.5, 0.4793], ["Ga", 0.6667, 0.8333, 0.4793], ["Ga", 0.5, 0.0, 0.4793], ["Ga", 0.6667, 0.3333, 0.4793], ["Ga", 0.8333, 0.6667, 0.4793], ["Ga", 0.8333, 0.1667, 0.4793], ["N", 0.1667, 0.6667, 0.4658], ["N", 0.3333, 1.0, 0.4658], ["N", 0.1667, 0.1667, 0.4658], ["N", 0.3333, 0.5, 0.4658], ["N", 0.5, 0.8333, 0.4658], ["N", 0.5, 0.3333, 0.4658], ["N", 0.6667, 0.6667, 0.4658], ["N", 0.8333, 1.0, 0.4658], ["N", 0.6667, 0.1667, 0.4658], ["N", 0.8333, 0.5, 0.4658], ["N", 0.0, 0.8333, 0.4658], ["N", 1.0, 0.3333, 0.4658], ["Ga", 0.1667, 0.6667, 0.4248], ["Ga", 0.3333, 1.0, 0.4248], ["Ga", 0.1667, 0.1667, 0.4248], ["Ga", 0.3333, 0.5, 0.4248], ["Ga", 0.5, 0.8333, 0.4248], ["Ga", 0.5, 0.3333, 0.4248], ["Ga", 0.6667, 0.6667, 0.4248], ["Ga", 0.8333, 1.0, 0.4248], ["Ga", 0.6667, 0.1667, 0.4248], ["Ga", 0.8333, 0.5, 0.4248], ["Ga", 0.0, 0.8333, 0.4248], ["Ga", 1.0, 0.3333, 0.4248], ["N", 0.0, 0.5, 0.4114], ["N", 0.1667, 0.8333, 0.4114], ["N", 0.0, 0.0, 0.4114], ["N", 0.1667, 0.3333, 0.4114], ["N", 0.3333, 0.6667, 0.4114], ["N", 0.3333, 0.1667, 0.4114], ["N", 0.5, 0.5, 0.4114], ["N", 0.6667, 0.8333, 0.4114], ["N", 0.5, 0.0, 0.4114], ["N", 0.6667, 0.3333, 0.4114], ["N", 0.8333, 0.6667, 0.4114], ["N", 0.8333, 0.1667, 0.4114], ["Ga", 0.0, 0.5, 0.3704], ["Ga", 0.1667, 0.8333, 0.3704], ["Ga", 0.0, 0.0, 0.3704], ["Ga", 0.1667, 0.3333, 0.3704], ["Ga", 0.3333, 0.6667, 0.3704], ["Ga", 0.3333, 0.1667, 0.3704], ["Ga", 0.5, 0.5, 0.3704], ["Ga", 0.6667, 0.8333, 0.3704], ["Ga", 0.5, 0.0, 0.3704], ["Ga", 0.6667, 0.3333, 0.3704], ["Ga", 0.8333, 0.6667, 0.3704], ["Ga", 0.8333, 0.1667, 0.3704], ["N", 0.1667, 0.6667, 0.357], ["N", 0.3333, 1.0, 0.357], ["N", 0.1667, 0.1667, 0.357], ["N", 0.3333, 0.5, 0.357], ["N", 0.5, 0.8333, 0.357], ["N", 0.5, 0.3333, 0.357], ["N", 0.6667, 0.6667, 0.357], ["N", 0.8333, 1.0, 0.357], ["N", 0.6667, 0.1667, 0.357], ["N", 0.8333, 0.5, 0.357], ["N", 0.0, 0.8333, 0.357], ["N", 1.0, 0.3333, 0.357], ["H", 0.3333, 1.0, 0.3356], ["H", 0.1667, 0.1667, 0.3356], ["H", 0.3333, 0.5, 0.3356], ["H", 0.5, 0.8333, 0.3356], ["H", 0.6667, 0.6667, 0.3356], ["H", 0.6667, 0.1667, 0.3356], ["H", 0.8333, 0.5, 0.3356], ["H", 0.0, 0.8333, 0.3356], ["H", 1.0, 0.3333, 0.3356], ["Ga", 0.993, 0.494, 0.9993], ["Ga", 0.1626, 0.8317, 0.0066], ["Ga", 0.9945, 0.9952, 0.9978], ["Ga", 0.1583, 0.3293, 0.0027], ["Ga", 0.3336, 0.6659, 0.0005], ["Ga", 0.3278, 0.1629, 0.9998], ["Ga", 0.4947, 0.4958, 0.0016], ["Ga", 0.6668, 0.8308, 0.0006], ["Ga", 0.4979, 0.9926, 0.9982], ["Ga", 0.6659, 0.3331, 0.0011], ["Ga", 0.8309, 0.6621, 0.0009], ["Ga", 0.8393, 0.1665, 0.0007], ["N", 0.1647, 0.6641, 0.0125], ["N", 0.3323, 0.9988, 0.013], ["N", 0.1618, 0.1619, 0.0127], ["N", 0.3286, 0.4974, 0.0141], ["N", 0.4998, 0.8293, 0.0139], ["N", 0.4944, 0.3274, 0.0137], ["N", 0.6632, 0.6611, 0.0135], ["N", 0.8322, 0.9954, 0.014], ["N", 0.6653, 0.1625, 0.0114], ["N", 0.8303, 0.4977, 0.0149], ["N", 0.9958, 0.8299, 0.0147], ["N", 0.9978, 0.3353, 0.0156], ["Ga", 0.1661, 0.6643, 0.0548], ["Ga", 0.3351, 0.0016, 0.0548], ["Ga", 0.1657, 0.1653, 0.0541], ["Ga", 0.3329, 0.4997, 0.0548], ["Ga", 0.5006, 0.8331, 0.0545], ["Ga", 0.4996, 0.3327, 0.0546], ["Ga", 0.6665, 0.6662, 0.0545], ["Ga", 0.8337, 0.9995, 0.0544], ["Ga", 0.667, 0.1661, 0.0536], ["Ga", 0.8333, 0.4999, 0.0549], ["Ga", 0.9979, 0.8332, 0.0553], ["Ga", 0.9994, 0.3337, 0.0553], ["N", 0.0, 0.5, 0.0679], ["N", 0.1667, 0.8333, 0.0679], ["N", 0.0, 0.0, 0.0679], ["N", 0.1667, 0.3333, 0.0679], ["N", 0.3333, 0.6667, 0.0679], ["N", 0.3333, 0.1667, 0.0679], ["N", 0.5, 0.5, 0.0679], ["N", 0.6667, 0.8333, 0.0679], ["N", 0.5, 0.0, 0.0679], ["N", 0.6667, 0.3333, 0.0679], ["N", 0.8333, 0.6667, 0.0679], ["N", 0.8333, 0.1667, 0.0679], ["Ga", 0.0, 0.5, 0.1089], ["Ga", 0.1667, 0.8333, 0.1089], ["Ga", 0.0, 0.0, 0.1089], ["Ga", 0.1667, 0.3333, 0.1089], ["Ga", 0.3333, 0.6667, 0.1089], ["Ga", 0.3333, 0.1667, 0.1089], ["Ga", 0.5, 0.5, 0.1089], ["Ga", 0.6667, 0.8333, 0.1089], ["Ga", 0.5, 0.0, 0.1089], ["Ga", 0.6667, 0.3333, 0.1089], ["Ga", 0.8333, 0.6667, 0.1089], ["Ga", 0.8333, 0.1667, 0.1089], ["N", 0.1667, 0.6667, 0.1223], ["N", 0.3333, 1.0, 0.1223], ["N", 0.1667, 0.1667, 0.1223], ["N", 0.3333, 0.5, 0.1223], ["N", 0.5, 0.8333, 0.1223], ["N", 0.5, 0.3333, 0.1223], ["N", 0.6667, 0.6667, 0.1223], ["N", 0.8333, 1.0, 0.1223], ["N", 0.6667, 0.1667, 0.1223], ["N", 0.8333, 0.5, 0.1223], ["N", 0.0, 0.8333, 0.1223], ["N", 1.0, 0.3333, 0.1223], ["Ga", 0.1667, 0.6667, 0.1633], ["Ga", 0.3333, 1.0, 0.1633], ["Ga", 0.1667, 0.1667, 0.1633], ["Ga", 0.3333, 0.5, 0.1633], ["Ga", 0.5, 0.8333, 0.1633], ["Ga", 0.5, 0.3333, 0.1633], ["Ga", 0.6667, 0.6667, 0.1633], ["Ga", 0.8333, 1.0, 0.1633], ["Ga", 0.6667, 0.1667, 0.1633], ["Ga", 0.8333, 0.5, 0.1633], ["Ga", 0.0, 0.8333, 0.1633], ["Ga", 1.0, 0.3333, 0.1633], ["N", 0.0, 0.5, 0.1767], ["N", 0.1667, 0.8333, 0.1767], ["N", 0.0, 0.0, 0.1767], ["N", 0.1667, 0.3333, 0.1767], ["N", 0.3333, 0.6667, 0.1767], ["N", 0.3333, 0.1667, 0.1767], ["N", 0.5, 0.5, 0.1767], ["N", 0.6667, 0.8333, 0.1767], ["N", 0.5, 0.0, 0.1767], ["N", 0.6667, 0.3333, 0.1767], ["N", 0.8333, 0.6667, 0.1767], ["N", 0.8333, 0.1667, 0.1767], ["Ga", 0.0, 0.5, 0.2178], ["Ga", 0.1667, 0.8333, 0.2178], ["Ga", 0.0, 0.0, 0.2178], ["Ga", 0.1667, 0.3333, 0.2178], ["Ga", 0.3333, 0.6667, 0.2178], ["Ga", 0.3333, 0.1667, 0.2178], ["Ga", 0.5, 0.5, 0.2178], ["Ga", 0.6667, 0.8333, 0.2178], ["Ga", 0.5, 0.0, 0.2178], ["Ga", 0.6667, 0.3333, 0.2178], ["Ga", 0.8333, 0.6667, 0.2178], ["Ga", 0.8333, 0.1667, 0.2178], ["N", 0.1667, 0.6667, 0.2312], ["N", 0.3333, 1.0, 0.2312], ["N", 0.1667, 0.1667, 0.2312], ["N", 0.3333, 0.5, 0.2312], ["N", 0.5, 0.8333, 0.2312], ["N", 0.5, 0.3333, 0.2312], ["N", 0.6667, 0.6667, 0.2312], ["N", 0.8333, 1.0, 0.2312], ["N", 0.6667, 0.1667, 0.2312], ["N", 0.8333, 0.5, 0.2312], ["N", 0.0, 0.8333, 0.2312], ["N", 1.0, 0.3333, 0.2312], ["H", 0.3333, 1.0, 0.2526], ["H", 0.1667, 0.1667, 0.2526], ["H", 0.3333, 0.5, 0.2526], ["H", 0.5, 0.8333, 0.2526], ["H", 0.6667, 0.6667, 0.2526], ["H", 0.6667, 0.1667, 0.2526], ["H", 0.8333, 0.5, 0.2526], ["H", 0.0, 0.8333, 0.2526], ["H", 1.0, 0.3333, 0.2526], ["O", 0.1248, 0.6491, 0.7763], ["Al", 0.0992, 0.5403, 0.7462], ["Al", 0.421, 0.8071, 0.9401], ["O", 0.2798, 0.9893, 0.9298], ["Al", 0.1458, 0.8212, 0.7742], ["Al", 0.3123, 0.4826, 0.9489], ["Al", 0.6537, 0.4493, 0.895], ["O", 0.8298, 0.8071, 0.8694], ["O", 0.6747, 0.2672, 0.8381], ["O", 0.8108, 0.0306, 0.7579], ["O", 0.1513, 0.3448, 0.9634], ["O", 0.0592, 0.6811, 0.8354], ["B", 0.6295, 0.7478, 0.813], ["O", 0.6085, 0.3981, 0.8089], ["O", 0.7394, 0.0603, 0.8171], ["O", 0.0932, 0.8321, 0.623], ["Al", 0.7691, 0.1581, 0.7453], ["O", 0.9148, 0.3266, 0.6764], ["B", 0.9714, 0.917, 0.866], ["O", 0.7976, 0.7678, 0.7422], ["O", 0.0103, 0.0368, 0.8793], ["B", 0.0586, 0.8018, 0.8297], ["Al", 0.1087, 0.9414, 0.7137], ["B", 0.447, 0.0796, 0.6638], ["O", 0.3882, 0.5266, 0.8544], ["O", 0.9585, 0.4729, 0.9625], ["Al", 0.0268, 0.3329, 0.6473], ["Al", 0.6782, 0.6127, 0.6478], ["Al", 0.8328, 0.4992, 0.947], ["B", 0.9013, 0.2085, 0.6861], ["O", 0.9664, 0.1497, 0.6706], ["O", 0.841, 0.5921, 0.7527], ["O", 0.1944, 0.1454, 0.7775], ["O", 0.2738, 0.783, 0.9153], ["O", 0.2261, 0.282, 0.8182], ["O", 0.0414, 0.8211, 0.7454], ["Al", 0.0989, 0.185, 0.8986], ["O", 0.6027, 0.5208, 0.7131], ["O", 0.5601, 0.8007, 0.9234], ["O", 0.1663, 0.8324, 0.6973], ["O", 0.2157, 0.1647, 0.9201], ["O", 0.7062, 0.7377, 0.6733], ["Al", 0.934, 0.8153, 0.9413], ["B", 0.2597, 0.6999, 0.8899], ["O", 0.4642, 0.9427, 0.9623], ["O", 0.6289, 0.4454, 0.6685], ["O", 0.4788, 0.0288, 0.6883], ["O", 0.9065, 0.168, 0.9661], ["O", 0.8537, 0.6611, 0.9623], ["B", 0.5888, 0.4124, 0.6979], ["O", 0.1688, 0.5588, 0.8907], ["O", 0.1162, 0.6077, 0.7133], ["B", 0.6328, 0.3572, 0.8347], ["B", 0.5987, 0.5091, 0.8], ["Al", 0.3711, 0.5525, 0.6549], ["O", 0.1845, 0.4882, 0.6636], ["B", 0.2055, 0.4577, 0.894], ["B", 0.0165, 0.2483, 0.9496], ["O", 0.315, 0.9382, 0.7672], ["B", 0.4215, 0.0606, 0.7771], ["B", 0.7509, 0.7451, 0.8915], ["Al", 0.8257, 0.9347, 0.728], ["O", 0.4539, 0.4655, 0.9627], ["Al", 0.5007, 0.3437, 0.948], ["O", 0.3538, 0.1811, 0.9602], ["B", 0.9, 0.73, 0.747], ["O", 0.5108, 0.9676, 0.6271], ["O", 0.3377, 0.2372, 0.6242], ["O", 0.5539, 0.2879, 0.7077], ["O", 0.8064, 0.5083, 0.912], ["Al", 0.1644, 0.86, 0.658], ["O", 0.5709, 0.5312, 0.7743], ["O", 0.4695, 0.6809, 0.6806], ["O", 0.1618, 0.3058, 0.6262], ["O", 0.9363, 0.414, 0.8034], ["O", 0.8359, 0.7055, 0.6273], ["O", 0.6553, 0.8609, 0.7084], ["O", 0.2803, 0.0792, 0.7211], ["B", 0.1459, 0.6997, 0.6931], ["O", 0.6713, 0.4079, 0.6242], ["O", 0.6823, 0.0034, 0.6628], ["O", 0.8176, 0.1359, 0.7094], ["O", 0.525, 0.7645, 0.8228], ["O", 0.1607, 0.6907, 0.6634], ["O", 0.7035, 0.8242, 0.9635], ["O", 0.6066, 0.4197, 0.8583], ["Al", 0.5518, 0.5457, 0.8554], ["O", 0.308, 0.648, 0.6293], ["Al", 0.6603, 0.153, 0.8106], ["O", 0.9922, 0.9986, 0.7162], ["O", 0.3401, 0.6477, 0.9612], ["O", 0.9583, 0.963, 0.6254], ["Al", 0.8589, 0.0328, 0.6434], ["O", 0.1505, 0.3403, 0.8756], ["O", 0.0022, 0.8531, 0.6645], ["O", 0.2458, 0.5137, 0.749], ["O", 0.0211, 0.9615, 0.9621], ["O", 0.349, 0.7637, 0.8692], ["O", 0.2979, 0.4696, 0.9135], ["O", 0.0143, 0.2383, 0.9219], ["Al", 0.6276, 0.0088, 0.6985], ["B", 0.8842, 0.3512, 0.779], ["B", 0.6145, 0.9532, 0.6375], ["O", 0.3178, 0.0164, 0.6541], ["O", 0.7815, 0.8002, 0.9196], ["B", 0.271, 0.1065, 0.9354], ["O", 0.6138, 0.6079, 0.8212], ["O", 0.0728, 0.8507, 0.8034], ["O", 0.7501, 0.2384, 0.7772], ["O", 0.6904, 0.9005, 0.6237], ["B", 0.1721, 0.5833, 0.6454], ["O", 0.9511, 0.3723, 0.7532], ["O", 0.6345, 0.6141, 0.8883], ["Al", 0.676, 0.5782, 0.745], ["O", 0.8848, 0.1861, 0.6245], ["O", 0.056, 0.7917, 0.9214], ["O", 0.4576, 0.1784, 0.7594], ["B", 0.1378, 0.1729, 0.8001], ["B", 0.6718, 0.8097, 0.9363], ["O", 0.5082, 0.3404, 0.913], ["O", 0.3325, 0.3502, 0.7373], ["Al", 0.3055, 0.1883, 0.7503], ["Al", 0.8291, 0.01, 0.7955], ["Al", 0.0784, 0.5746, 0.8112], ["B", 0.9676, 0.8399, 0.6363], ["B", 0.2808, 0.3026, 0.6382], ["O", 0.5948, 0.0686, 0.7324], ["O", 0.0012, 0.1021, 0.8059], ["O", 0.5532, 0.2056, 0.6534], ["B", 0.1946, 0.8568, 0.9212], ["O", 0.5237, 0.5742, 0.6283], ["O", 0.6614, 0.3768, 0.9635], ["O", 0.747, 0.8274, 0.8002], ["B", 0.6072, 0.7527, 0.6868], ["O", 0.0468, 0.4949, 0.6277], ["O", 0.2093, 0.5449, 0.8267], ["O", 0.3403, 0.3792, 0.6612], ["Al", 0.3732, 0.6751, 0.8414], ["B", 0.6103, 0.341, 0.6483], ["Al", 0.4679, 0.119, 0.7216], ["O", 0.4865, 0.07, 0.801], ["B", 0.2889, 0.4327, 0.7422], ["Al", 0.2192, 0.3966, 0.8402], ["O", 0.0548, 0.8834, 0.8516]]}, "structure_after_r2scan": {"lattice_angstrom": [[9.567, 5.524, 0.0], [-9.567, 5.524, 0.0], [0.0, 0.0, 47.705]], "sites_fractional": [["Ga", 0.0085, 0.5049, 0.5898], ["Ga", 0.1612, 0.8383, 0.587], ["Ga", 0.9961, 0.999, 0.5862], ["Ga", 0.1658, 0.3302, 0.5872], ["Ga", 0.3316, 0.6671, 0.5902], ["Ga", 0.3336, 0.1754, 0.5885], ["Ga", 0.503, 0.508, 0.5906], ["Ga", 0.6689, 0.839, 0.5862], ["Ga", 0.5009, 0.9987, 0.5893], ["Ga", 0.6678, 0.3409, 0.588], ["Ga", 0.8361, 0.6709, 0.5877], ["Ga", 0.8403, 0.1737, 0.5873], ["N", 0.1698, 0.6737, 0.5755], ["N", 0.3362, 0.0059, 0.5767], ["N", 0.1635, 0.1639, 0.5737], ["N", 0.3339, 0.5014, 0.5759], ["N", 0.4971, 0.8311, 0.5748], ["N", 0.5024, 0.3416, 0.5746], ["N", 0.6688, 0.6708, 0.5748], ["N", 0.834, 0.0054, 0.5729], ["N", 0.6678, 0.1708, 0.5764], ["N", 0.8409, 0.505, 0.5757], ["N", 0.9963, 0.8349, 0.5723], ["N", 0.0051, 0.3404, 0.5739], ["Ga", 0.1672, 0.6671, 0.5344], ["Ga", 0.3341, 0.0013, 0.5346], ["Ga", 0.1662, 0.1662, 0.5334], ["Ga", 0.3342, 0.5006, 0.5346], ["Ga", 0.4988, 0.8323, 0.534], ["Ga", 0.5003, 0.3352, 0.5341], ["Ga", 0.6667, 0.6666, 0.534], ["Ga", 0.8338, 0.0008, 0.533], ["Ga", 0.6668, 0.1673, 0.5345], ["Ga", 0.8353, 0.5011, 0.5344], ["Ga", 0.999, 0.8333, 0.5327], ["Ga", 0.001, 0.3346, 0.5336], ["N", 0.0, 0.5, 0.5203], ["N", 0.1667, 0.8333, 0.5203], ["N", 0.0, 0.0, 0.5203], ["N", 0.1667, 0.3333, 0.5203], ["N", 0.3333, 0.6667, 0.5203], ["N", 0.3333, 0.1667, 0.5203], ["N", 0.5, 0.5, 0.5203], ["N", 0.6667, 0.8333, 0.5203], ["N", 0.5, 0.0, 0.5203], ["N", 0.6667, 0.3333, 0.5203], ["N", 0.8333, 0.6667, 0.5203], ["N", 0.8333, 0.1667, 0.5203], ["Ga", 0.0, 0.5, 0.4793], ["Ga", 0.1667, 0.8333, 0.4793], ["Ga", 0.0, 0.0, 0.4793], ["Ga", 0.1667, 0.3333, 0.4793], ["Ga", 0.3333, 0.6667, 0.4793], ["Ga", 0.3333, 0.1667, 0.4793], ["Ga", 0.5, 0.5, 0.4793], ["Ga", 0.6667, 0.8333, 0.4793], ["Ga", 0.5, 0.0, 0.4793], ["Ga", 0.6667, 0.3333, 0.4793], ["Ga", 0.8333, 0.6667, 0.4793], ["Ga", 0.8333, 0.1667, 0.4793], ["N", 0.1667, 0.6667, 0.4658], ["N", 0.3333, 1.0, 0.4658], ["N", 0.1667, 0.1667, 0.4658], ["N", 0.3333, 0.5, 0.4658], ["N", 0.5, 0.8333, 0.4658], ["N", 0.5, 0.3333, 0.4658], ["N", 0.6667, 0.6667, 0.4658], ["N", 0.8333, 1.0, 0.4658], ["N", 0.6667, 0.1667, 0.4658], ["N", 0.8333, 0.5, 0.4658], ["N", 0.0, 0.8333, 0.4658], ["N", 1.0, 0.3333, 0.4658], ["Ga", 0.1667, 0.6667, 0.4248], ["Ga", 0.3333, 1.0, 0.4248], ["Ga", 0.1667, 0.1667, 0.4248], ["Ga", 0.3333, 0.5, 0.4248], ["Ga", 0.5, 0.8333, 0.4248], ["Ga", 0.5, 0.3333, 0.4248], ["Ga", 0.6667, 0.6667, 0.4248], ["Ga", 0.8333, 1.0, 0.4248], ["Ga", 0.6667, 0.1667, 0.4248], ["Ga", 0.8333, 0.5, 0.4248], ["Ga", 0.0, 0.8333, 0.4248], ["Ga", 1.0, 0.3333, 0.4248], ["N", 0.0, 0.5, 0.4114], ["N", 0.1667, 0.8333, 0.4114], ["N", 0.0, 0.0, 0.4114], ["N", 0.1667, 0.3333, 0.4114], ["N", 0.3333, 0.6667, 0.4114], ["N", 0.3333, 0.1667, 0.4114], ["N", 0.5, 0.5, 0.4114], ["N", 0.6667, 0.8333, 0.4114], ["N", 0.5, 0.0, 0.4114], ["N", 0.6667, 0.3333, 0.4114], ["N", 0.8333, 0.6667, 0.4114], ["N", 0.8333, 0.1667, 0.4114], ["Ga", 0.0, 0.5, 0.3704], ["Ga", 0.1667, 0.8333, 0.3704], ["Ga", 0.0, 0.0, 0.3704], ["Ga", 0.1667, 0.3333, 0.3704], ["Ga", 0.3333, 0.6667, 0.3704], ["Ga", 0.3333, 0.1667, 0.3704], ["Ga", 0.5, 0.5, 0.3704], ["Ga", 0.6667, 0.8333, 0.3704], ["Ga", 0.5, 0.0, 0.3704], ["Ga", 0.6667, 0.3333, 0.3704], ["Ga", 0.8333, 0.6667, 0.3704], ["Ga", 0.8333, 0.1667, 0.3704], ["N", 0.1667, 0.6667, 0.357], ["N", 0.3333, 1.0, 0.357], ["N", 0.1667, 0.1667, 0.357], ["N", 0.3333, 0.5, 0.357], ["N", 0.5, 0.8333, 0.357], ["N", 0.5, 0.3333, 0.357], ["N", 0.6667, 0.6667, 0.357], ["N", 0.8333, 1.0, 0.357], ["N", 0.6667, 0.1667, 0.357], ["N", 0.8333, 0.5, 0.357], ["N", 0.0, 0.8333, 0.357], ["N", 1.0, 0.3333, 0.357], ["H", 0.3333, 1.0, 0.3356], ["H", 0.1667, 0.1667, 0.3356], ["H", 0.3333, 0.5, 0.3356], ["H", 0.5, 0.8333, 0.3356], ["H", 0.6667, 0.6667, 0.3356], ["H", 0.6667, 0.1667, 0.3356], ["H", 0.8333, 0.5, 0.3356], ["H", 0.0, 0.8333, 0.3356], ["H", 1.0, 0.3333, 0.3356], ["Ga", 0.9942, 0.4938, 0.9989], ["Ga", 0.1635, 0.8319, 0.0059], ["Ga", 0.9969, 0.995, 0.9974], ["Ga", 0.1595, 0.3295, 0.0022], ["Ga", 0.3352, 0.6662, 0.9999], ["Ga", 0.3295, 0.1626, 0.9994], ["Ga", 0.4956, 0.4956, 0.0012], ["Ga", 0.669, 0.8309, 0.0], ["Ga", 0.4986, 0.992, 0.9976], ["Ga", 0.6674, 0.3335, 0.0007], ["Ga", 0.8324, 0.6622, 0.0004], ["Ga", 0.8406, 0.1663, 1.0], ["N", 0.1661, 0.6643, 0.0122], ["N", 0.3337, 0.9988, 0.0128], ["N", 0.1638, 0.1625, 0.0125], ["N", 0.3298, 0.4976, 0.0138], ["N", 0.5018, 0.8292, 0.0135], ["N", 0.4959, 0.3277, 0.0135], ["N", 0.6645, 0.6609, 0.0131], ["N", 0.8341, 0.996, 0.0136], ["N", 0.6665, 0.1625, 0.011], ["N", 0.8318, 0.4979, 0.0147], ["N", 0.9965, 0.8295, 0.0145], ["N", 0.9989, 0.3347, 0.0153], ["Ga", 0.1662, 0.6644, 0.0545], ["Ga", 0.3352, 0.0015, 0.0546], ["Ga", 0.1658, 0.1654, 0.0539], ["Ga", 0.3329, 0.4998, 0.0547], ["Ga", 0.5009, 0.833, 0.0542], ["Ga", 0.4997, 0.3327, 0.0544], ["Ga", 0.6666, 0.6662, 0.0542], ["Ga", 0.8338, 0.9995, 0.0541], ["Ga", 0.6671, 0.166, 0.0533], ["Ga", 0.8334, 0.5, 0.0547], ["Ga", 0.9979, 0.8331, 0.0552], ["Ga", 0.9994, 0.3336, 0.0551], ["N", 0.0, 0.5, 0.0679], ["N", 0.1667, 0.8333, 0.0679], ["N", 0.0, 0.0, 0.0679], ["N", 0.1667, 0.3333, 0.0679], ["N", 0.3333, 0.6667, 0.0679], ["N", 0.3333, 0.1667, 0.0679], ["N", 0.5, 0.5, 0.0679], ["N", 0.6667, 0.8333, 0.0679], ["N", 0.5, 0.0, 0.0679], ["N", 0.6667, 0.3333, 0.0679], ["N", 0.8333, 0.6667, 0.0679], ["N", 0.8333, 0.1667, 0.0679], ["Ga", 0.0, 0.5, 0.1089], ["Ga", 0.1667, 0.8333, 0.1089], ["Ga", 0.0, 0.0, 0.1089], ["Ga", 0.1667, 0.3333, 0.1089], ["Ga", 0.3333, 0.6667, 0.1089], ["Ga", 0.3333, 0.1667, 0.1089], ["Ga", 0.5, 0.5, 0.1089], ["Ga", 0.6667, 0.8333, 0.1089], ["Ga", 0.5, 0.0, 0.1089], ["Ga", 0.6667, 0.3333, 0.1089], ["Ga", 0.8333, 0.6667, 0.1089], ["Ga", 0.8333, 0.1667, 0.1089], ["N", 0.1667, 0.6667, 0.1223], ["N", 0.3333, 1.0, 0.1223], ["N", 0.1667, 0.1667, 0.1223], ["N", 0.3333, 0.5, 0.1223], ["N", 0.5, 0.8333, 0.1223], ["N", 0.5, 0.3333, 0.1223], ["N", 0.6667, 0.6667, 0.1223], ["N", 0.8333, 1.0, 0.1223], ["N", 0.6667, 0.1667, 0.1223], ["N", 0.8333, 0.5, 0.1223], ["N", 0.0, 0.8333, 0.1223], ["N", 1.0, 0.3333, 0.1223], ["Ga", 0.1667, 0.6667, 0.1633], ["Ga", 0.3333, 1.0, 0.1633], ["Ga", 0.1667, 0.1667, 0.1633], ["Ga", 0.3333, 0.5, 0.1633], ["Ga", 0.5, 0.8333, 0.1633], ["Ga", 0.5, 0.3333, 0.1633], ["Ga", 0.6667, 0.6667, 0.1633], ["Ga", 0.8333, 1.0, 0.1633], ["Ga", 0.6667, 0.1667, 0.1633], ["Ga", 0.8333, 0.5, 0.1633], ["Ga", 0.0, 0.8333, 0.1633], ["Ga", 1.0, 0.3333, 0.1633], ["N", 0.0, 0.5, 0.1767], ["N", 0.1667, 0.8333, 0.1767], ["N", 0.0, 0.0, 0.1767], ["N", 0.1667, 0.3333, 0.1767], ["N", 0.3333, 0.6667, 0.1767], ["N", 0.3333, 0.1667, 0.1767], ["N", 0.5, 0.5, 0.1767], ["N", 0.6667, 0.8333, 0.1767], ["N", 0.5, 0.0, 0.1767], ["N", 0.6667, 0.3333, 0.1767], ["N", 0.8333, 0.6667, 0.1767], ["N", 0.8333, 0.1667, 0.1767], ["Ga", 0.0, 0.5, 0.2178], ["Ga", 0.1667, 0.8333, 0.2178], ["Ga", 0.0, 0.0, 0.2178], ["Ga", 0.1667, 0.3333, 0.2178], ["Ga", 0.3333, 0.6667, 0.2178], ["Ga", 0.3333, 0.1667, 0.2178], ["Ga", 0.5, 0.5, 0.2178], ["Ga", 0.6667, 0.8333, 0.2178], ["Ga", 0.5, 0.0, 0.2178], ["Ga", 0.6667, 0.3333, 0.2178], ["Ga", 0.8333, 0.6667, 0.2178], ["Ga", 0.8333, 0.1667, 0.2178], ["N", 0.1667, 0.6667, 0.2312], ["N", 0.3333, 1.0, 0.2312], ["N", 0.1667, 0.1667, 0.2312], ["N", 0.3333, 0.5, 0.2312], ["N", 0.5, 0.8333, 0.2312], ["N", 0.5, 0.3333, 0.2312], ["N", 0.6667, 0.6667, 0.2312], ["N", 0.8333, 1.0, 0.2312], ["N", 0.6667, 0.1667, 0.2312], ["N", 0.8333, 0.5, 0.2312], ["N", 0.0, 0.8333, 0.2312], ["N", 1.0, 0.3333, 0.2312], ["H", 0.3333, 1.0, 0.2526], ["H", 0.1667, 0.1667, 0.2526], ["H", 0.3333, 0.5, 0.2526], ["H", 0.5, 0.8333, 0.2526], ["H", 0.6667, 0.6667, 0.2526], ["H", 0.6667, 0.1667, 0.2526], ["H", 0.8333, 0.5, 0.2526], ["H", 0.0, 0.8333, 0.2526], ["H", 1.0, 0.3333, 0.2526], ["O", 0.1264, 0.6414, 0.7755], ["Al", 0.0885, 0.5296, 0.7453], ["Al", 0.4261, 0.8064, 0.9394], ["O", 0.2865, 0.9915, 0.9279], ["Al", 0.1615, 0.8186, 0.7732], ["Al", 0.314, 0.4816, 0.9483], ["Al", 0.6574, 0.4468, 0.8945], ["O", 0.8524, 0.7981, 0.8703], ["O", 0.6647, 0.253, 0.8383], ["O", 0.8203, 0.0339, 0.7586], ["O", 0.1526, 0.345, 0.9629], ["O", 0.0701, 0.6812, 0.8353], ["B", 0.6341, 0.7442, 0.8117], ["O", 0.6107, 0.3928, 0.8087], ["O", 0.7451, 0.0544, 0.8182], ["O", 0.0977, 0.8316, 0.6227], ["Al", 0.7822, 0.1638, 0.7457], ["O", 0.9219, 0.3212, 0.6771], ["B", 0.9903, 0.9149, 0.8666], ["O", 0.8079, 0.7732, 0.7423], ["O", 0.0198, 0.0336, 0.8796], ["B", 0.0831, 0.8086, 0.8297], ["Al", 0.1191, 0.9446, 0.715], ["B", 0.4516, 0.0783, 0.6641], ["O", 0.3937, 0.5259, 0.8537], ["O", 0.9614, 0.4725, 0.9621], ["Al", 0.0322, 0.3311, 0.6474], ["Al", 0.682, 0.6128, 0.6477], ["Al", 0.8356, 0.4987, 0.9466], ["B", 0.9125, 0.204, 0.6865], ["O", 0.9756, 0.1475, 0.6698], ["O", 0.851, 0.5974, 0.7533], ["O", 0.2023, 0.1445, 0.7771], ["O", 0.2812, 0.7844, 0.914], ["O", 0.2319, 0.2801, 0.8178], ["O", 0.0517, 0.8259, 0.7465], ["Al", 0.1042, 0.1842, 0.8982], ["O", 0.6155, 0.5261, 0.713], ["O", 0.566, 0.7999, 0.923], ["O", 0.1675, 0.831, 0.6973], ["O", 0.2222, 0.1681, 0.9202], ["O", 0.7126, 0.7405, 0.6726], ["Al", 0.9416, 0.8157, 0.9411], ["B", 0.2673, 0.7002, 0.8886], ["O", 0.4649, 0.9405, 0.9617], ["O", 0.6336, 0.4458, 0.6684], ["O", 0.4862, 0.0288, 0.6884], ["O", 0.9059, 0.1683, 0.9651], ["O", 0.8584, 0.6611, 0.9619], ["B", 0.5984, 0.4156, 0.6981], ["O", 0.1755, 0.559, 0.8895], ["O", 0.1059, 0.6012, 0.7129], ["B", 0.6294, 0.348, 0.8345], ["B", 0.6054, 0.5068, 0.7999], ["Al", 0.3755, 0.5526, 0.6551], ["O", 0.1888, 0.4879, 0.6636], ["B", 0.2118, 0.4581, 0.8933], ["B", 0.0182, 0.2483, 0.949], ["O", 0.3299, 0.9277, 0.7632], ["B", 0.4282, 0.0483, 0.7759], ["B", 0.764, 0.7425, 0.8914], ["Al", 0.8358, 0.9419, 0.728], ["O", 0.4547, 0.4636, 0.9624], ["Al", 0.5036, 0.3436, 0.9477], ["O", 0.3593, 0.1791, 0.9599], ["B", 0.9098, 0.7358, 0.7479], ["O", 0.5179, 0.9709, 0.6271], ["O", 0.3406, 0.2362, 0.624], ["O", 0.5627, 0.2908, 0.7081], ["O", 0.8101, 0.5067, 0.9116], ["Al", 0.1668, 0.859, 0.6581], ["O", 0.5798, 0.5309, 0.7742], ["O", 0.4763, 0.6817, 0.6804], ["O", 0.1672, 0.3076, 0.626], ["O", 0.9348, 0.4145, 0.8034], ["O", 0.8388, 0.7036, 0.6267], ["O", 0.6621, 0.8612, 0.7083], ["O", 0.2912, 0.0833, 0.721], ["B", 0.1431, 0.6968, 0.6931], ["O", 0.6749, 0.4047, 0.6241], ["O", 0.6901, 0.0056, 0.6628], ["O", 0.8316, 0.1293, 0.7099], ["O", 0.5246, 0.7566, 0.8199], ["O", 0.1609, 0.6882, 0.6634], ["O", 0.71, 0.8242, 0.9631], ["O", 0.6074, 0.4149, 0.8581], ["Al", 0.5569, 0.544, 0.8549], ["O", 0.3107, 0.6474, 0.6292], ["Al", 0.6566, 0.1379, 0.8116], ["O", 0.0007, 0.9991, 0.7158], ["O", 0.3432, 0.6474, 0.9606], ["O", 0.9613, 0.9611, 0.6248], ["Al", 0.8634, 0.0307, 0.6432], ["O", 0.1575, 0.3396, 0.8753], ["O", 0.0039, 0.8503, 0.664], ["O", 0.226, 0.4897, 0.7473], ["O", 0.0295, 0.9615, 0.962], ["O", 0.356, 0.7627, 0.8679], ["O", 0.3045, 0.4727, 0.913], ["O", 0.0184, 0.2368, 0.9214], ["Al", 0.6369, 0.0102, 0.6986], ["B", 0.8759, 0.3451, 0.78], ["B", 0.6202, 0.9545, 0.6376], ["O", 0.3227, 0.013, 0.6541], ["O", 0.7884, 0.7993, 0.9193], ["B", 0.2763, 0.1068, 0.935], ["O", 0.6227, 0.6069, 0.8211], ["O", 0.1089, 0.8611, 0.8036], ["O", 0.7461, 0.2287, 0.779], ["O", 0.6943, 0.9008, 0.6235], ["B", 0.175, 0.5821, 0.6456], ["O", 0.9366, 0.3629, 0.7531], ["O", 0.6432, 0.6154, 0.8874], ["Al", 0.6865, 0.5842, 0.7451], ["O", 0.8906, 0.1849, 0.6242], ["O", 0.0626, 0.7914, 0.921], ["O", 0.4652, 0.1718, 0.7599], ["B", 0.1447, 0.1684, 0.8001], ["B", 0.6778, 0.8086, 0.9358], ["O", 0.512, 0.3412, 0.9127], ["O", 0.3443, 0.3519, 0.7375], ["Al", 0.3179, 0.1899, 0.7508], ["Al", 0.8353, 0.0077, 0.796], ["Al", 0.0817, 0.5715, 0.8107], ["B", 0.9709, 0.8381, 0.6359], ["B", 0.2851, 0.3022, 0.6383], ["O", 0.6107, 0.0775, 0.7317], ["O", 0.0079, 0.0939, 0.8059], ["O", 0.5557, 0.2048, 0.6536], ["B", 0.2016, 0.8574, 0.9203], ["O", 0.5274, 0.5741, 0.6281], ["O", 0.6643, 0.3769, 0.9631], ["O", 0.7518, 0.824, 0.799], ["B", 0.6139, 0.7536, 0.6868], ["O", 0.05, 0.4923, 0.6276], ["O", 0.2128, 0.5397, 0.8256], ["O", 0.3448, 0.3793, 0.6611], ["Al", 0.377, 0.6721, 0.8398], ["B", 0.6149, 0.3407, 0.6485], ["Al", 0.4783, 0.121, 0.7215], ["O", 0.4849, 0.0501, 0.8005], ["B", 0.2848, 0.421, 0.7418], ["Al", 0.2245, 0.394, 0.8398], ["O", 0.0785, 0.8919, 0.8514]]}, "definitions": "The barrier for holes is the channel's valence edge less the insulator's, and that for electrons is the insulator's conduction edge less the channel's. By our own rule, the glass's valence edge passes over one filled level for every 20 anions, which in oxides usually puts it 0.2 to 0.7 eV under the highest, and with nitrogen can put it further. Its conduction edge passes over up to as many empty levels that are spread over fewer than ten atoms.", "run_times": ["r²SCAN and HSE06 on the channel's crystal (4 atoms): 11 s on 16 vCPUs (Intel Xeon).", "melt, quench and vibrations of the glass with PET-MAD, 6 runs (130 atoms): 977 to 2,703 s each on 4 vCPUs (AMD EPYC, Intel Xeon).", "r²SCAN relaxation of the glass in the DFT code, 6 runs (130 atoms): 220 to 573 s each on 16 vCPUs (AMD EPYC, Intel Xeon).", "levels of the glass in the DFT code, once with HSE06 and twice with dielectric-dependent PBE0, 6 runs (130 atoms): 246 to 554 s each on 16 vCPUs (AMD EPYC, Intel Xeon).", "melt and quench of the insulator on the channel with PET-MAD, 10 runs (312 atoms): 1,243 to 1,884 s each on 16 vCPUs (AMD EPYC).", "r²SCAN relaxation of the stack in the DFT code, 10 runs (402 atoms): 347 to 809 s each on 16 vCPUs (AMD EPYC, Intel Xeon)."]}